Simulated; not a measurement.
{"formula": "ScAsS3", "space_group": "Pnma", "property": "point defect", "of": {"defect": "As on Sc's site"}, "method": {"name": "HSE06 supercell at one k-point, with the atoms held where r²SCAN+rVV10 left them after a search in PBEsol, and corrected for its size", "program": "VASP 6.6.1, with our DFT code for the band gap and the permittivities, and pydefect 0.10.1 for the correction"}, "notes": ["Charges from +2 to 0 were calculated, in a supercell of 60 atoms whose images lie 9.5 Å apart. There, at one mean-value k-point, away from Γ, VASP relaxed ten defect structures with PBEsol, and then, with r²SCAN+rVV10, the best at each charge that the defect held. A relaxation stops, often at its first step in the second functional, once it is predicted to gain under 4 meV more in the first or 8 meV in the second, and that gain is counted. One that runs out of steps may have up to 50 meV left. The size correction (after Kumagai and Oba) uses a static permittivity of 14 to 21 by axis.", "VASP then ran HSE06 on one of the defect's structures and on the perfect cell, with the atoms held. Those are the states that were stable in r²SCAN or might become so, and the hybrid hasn't tested any other charge. The valence-band top is the perfect cell's highest level, moved by r²SCAN's step from its k-point to the true top, and the gap of 1.6 eV is HSE06's by our DFT code.", "Only the nearest neighbours are listed, so longer bonds may be left out."], "caution": "Some of these results are doubtful; see the notes after them.", "values": {"host_band_gap_eV": 1.59, "stable_charges": [0], "further_charges_may_be_stable": true, "transition_levels": []}, "structure": {"cell": {"a": 9.532, "b": 3.614, "c": 12.889}, "sites": [["Sc", "4c", 0.1503, 0.25, 0.0364], ["As", "4c", 0.0607, 0.25, 0.639], ["S", "4c", 0.1624, 0.25, 0.478], ["S", "4c", 0.304, 0.25, 0.2062], ["S", "4c", 0.4926, 0.25, 0.6183]], "relaxed_in": "r²SCAN+rVV10", "starting_structure": "a calculated one from the Alexandria database"}, "ground_state": {"method": "r²SCAN+rVV10", "program": "our DFT code", "energy_above_hull_meV_per_atom": 48, "magnetic_order": "none"}, "notes_on_the_results": {"notes": ["The defect is neutral at every Fermi level, with no level found in the gap. No positive state was found to be stable in the gap. No negative state was found to be stable in the gap.", "Counting from the valence-band top, the study from r²SCAN+rVV10's energies, in the same gap, has no level in the gap.", "At a charge of 0, it has 4 S at 2.32 to 2.71 Å, where Sc had 6 S at 2.50 to 2.65 Å (of which 2 S are now 2.90 Å away).", "No run was made at a negative charge, since the search stops where PBEsol shows no level of the defect's own for more electrons, so such a state isn't ruled out.", "The remaining notes are on the crystal's structure and ground state.", "At its size, the gap in r²SCAN+rVV10 is typically 20 to 40% too narrow, by our tests, and can be under half the real one."], "on_the_method": {"known_error": "This sort of defect wasn't checked systematically, but donors' levels deeper than 0.1 eV were 0.3 eV from measured ones on average, and anion vacancies' 0.5 eV."}}, "run_times": {"this_property": ["Our DFT code, r²SCAN single point, 2 runs (20 atoms): 14 s (20 k-points) and 29 s (84 k-points) on 4 vCPUs (AMD EPYC).", "Our DFT code, r²SCAN single point with band energies (20 atoms, 20 k-points, bands at 66 k-points): 11 s on 16 vCPUs (AMD EPYC).", "Our DFT code, r²SCAN single point with band energies, 5 runs (20 atoms): from 13 s (20 k-points, bands at 5 k-points) to 19 s (20 k-points, bands at 14 k-points) on 4 vCPUs (AMD EPYC), summing to 83 s.", "Our DFT code, HSE06 single point with band energies (20 atoms, 48 k-points, bands at 2 k-points): 2.0 min on 32 vCPUs (AMD EPYC).", "Our DFT code, r²SCAN DFPT Γ-point phonons, permittivity and Born charges with their ground state (20 atoms, 60 k-points, further k-points of its own for the field's response): 2.6 min on 16 vCPUs (AMD EPYC).", "pydefect, finite-size charge corrections, 5 runs: 2 to 3 s each on 4 vCPUs (Intel Xeon), summing to 11 s.", "Its runs, timed or not, include those on the perfect crystal, and the semilocal search for the defect's structures."]}}